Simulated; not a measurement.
{"formula": "La6Ag5Zn", "space_group": "Immm", "property": "Bader charges", "method": {"name": "r²SCAN, with Bader's analysis of the density", "program": "our DFT code", "known_error": "In our tests on over 100 crystals, our DFT code's and VASP's mean charges of an element differed by 0.01 e in the median, and by about 0.3 e at most, in perchlorates, where our DFT code's match a calculation with all the electrons."}, "notes": ["A Bader charge is not an oxidation state: in a salt it's usually smaller, and in an alloy it also counts how the atoms share the space.", "Our own script averages the atoms' charges, and gives any maximum of the density on a bond between two like atoms of a non-metal or metalloid to those atoms.", "Electrons between the atoms, as in an electride, count as an atom's unless the density has a maximum there."], "values": {"mean_charges_e": {"La": 1.3, "Ag": -1.32, "Zn": -1.17}, "mean_basin_volumes_Å3": {"La": 25.1, "Ag": 30.6, "Zn": 27.9}}, "structure": {"cell": {"a": 5.395, "b": 7.592, "c": 16.175}, "sites": [["La", "4g", 0, 0.2533, 0], ["La", "8l", 0, 0.2484, 0.3344], ["Ag", "2b", 0, 0.5, 0.5], ["Ag", "4i", 0, 0, 0.1661], ["Ag", "4j", 0.5, 0, 0.3345], ["Zn", "2c", 0.5, 0.5, 0]], "relaxed_in": "r²SCAN", "starting_structure": "a calculated one from the Alexandria database"}, "ground_state": {"method": "r²SCAN", "program": "our DFT code", "energy_above_hull_meV_per_atom": 9, "magnetic_order": "none"}, "run_times": {"this_property": ["Our DFT code, r²SCAN single point with Bader charges (12 atoms, 243 k-points): 50 s on 4 vCPUs (AMD EPYC)."]}}